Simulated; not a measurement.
{"defect": "a vacancy of As", "place": "0.6 Å into the In₀.₅Ga₀.₅As from interface 2, the lower (110) face of In₀.₅Ga₀.₅As under Al₂O₃", "stack": "Al₂O₃ on In₀.₅Ga₀.₅As(110)", "series": ["the As vacancy in a stack of Al₂O₃ on In₀.₅Ga₀.₅As(110), by its depth at interface 2, the lower (110) face of In₀.₅Ga₀.₅As under Al₂O₃"], "model": "The clean cell has 262 atoms and is 11.8 × 12.5 Å in the plane. It repeats 18 Å of In₀.₅Ga₀.₅As and 12 Å of amorphous Al₂O₃, with no vacuum. The cell is a periodic stack of 18 Å of In₀.₅Ga₀.₅As(110), at its own r²SCAN lattice in the plane, and 12 Å of amorphous Al₂O₃, of about 3.2 g/cm³. The alloy is ordered, with In and Ga in alternate (110) planes, and Ga in the outer ones. The channel's two faces have 8 Ga–O, 4 As–Al, 2 Ga–H and 2 As–H bonds. The film has just enough oxygen to close every shell. The learned potentials NEP89 and PET-MAD melted the film and cooled it over about 110 ps, with restraints that kept the faces' chosen bonds, the layers and a small dipole, and kept it from crystallising. It was chosen from several such quenches for a clean gap and a weak field in the channel, in r²SCAN. r²SCAN made and undid 12 defects in it, to let it settle, and relaxed its atoms and its period. A real interface has many local structures, and this is only one model. Its faces' As was allowed to bond to the film's metal but not to O, which sets a large dipole. Six As and two Ga atoms there are threefold. In HSE06 the film's bands, and probably its defects' levels with them, lie 1.5 eV lower against the channel than on a cation-terminated (001) face, and the barrier for electrons is 1.2 eV in place of 2.8. Measured barriers are nearer the latter.", "method": "Plane-wave PAW DFT in our DFT code, with waves that fade out about a cutoff of 510 eV and end at 561, the one k-point (¼, ¼, ¼) and 0.01 eV of Gaussian smearing. The meta-GGA r²SCAN and the screened hybrid HSE06 each relaxed all the atoms, at a fixed lattice. The learned potential PET-MAD, which knows no charge, relaxed 62 starts near this site and proposed 24 forms. Rough neutral single points, and then the relaxed states' orbitals, suggested which charges could be stable with the Fermi level between about -1.6 and 2.2 eV on HSE06's scale below. No charge past ±4 was tried, nor past ±2 in a cell that differs from the clean one only by an O atom or an added H. r²SCAN relaxed the likeliest forms, and some that were built by rule, with the charge +3, +2, +1, 0, −1, −2 or −3. In each charge that it held, it also relaxed any new form among the lowest two that another learned potential found from those forms and 32 or more distortions. That search had two rounds, whose starts and forms are counted together, repeats included. The second had more and other distortions, and handed up to twice as many forms to r²SCAN. HSE06 relaxed the lowest of them and further starts, with the charge +3, +2, +1, 0, −1, −2 or −3. Each charge's lowest state was then solved again, in every functional, with a free spin and a search for lower electronic states. A charge counts only if it stays at the defect. Its periodic images are removed by this study's own solution of Komsa and Pasquarello's model, with a Gaussian charge and a fitted dipole between layers of calculated permittivity, lined up at the far atoms. As a check, HSE06 relaxed each state again in a cell of twice the area, without that search. A layer's band edges are calculated apart, in the same functional on a k-mesh, and lined up by the potential at its inner atoms. They are the bulk material's, and lack a thin layer's confinement, though a monolayer's are those of the lone sheet. A crystal's have r²SCAN's shift from spin–orbit coupling, which nothing else has, and a glass's lie in the tails of its bands. No energy has vibrations or temperature.", "known_errors": "Against 10 measured levels of dangling bonds at Si and SiC under SiO₂, HSE06 was 0.58 eV off on average (28% of the gap). That failed our check, as it did no better between like cases than predicting no change. On Si its +1/0 levels were on average 0.31 eV too low (28%), and its 0/−1 levels 0.13 eV too high (12%). On SiC those of a C adatom over a second-layer C, which may not be the measured centre, were 2.01 eV too high (62%). Against 46 measured levels of main-group defects in bulk crystals, placed in the middle of such stacks' channels, HSE06 gave a value for 43, and was 0.13 eV off on average (7% of the gap). That missed our marks, but beat predicting no change between like cases. Against 24 measured levels of transition metals placed likewise, HSE06 was 0.18 eV off on average (13% of the gap). That passed our check. Against 9 measured levels in insulators, which are less surely assigned, HSE06 gave a value for 7, and was 0.54 eV off on average (8% of the insulator's calculated gap), mostly too low. That missed our marks, but beat predicting no change between like cases. Against 36 measured valence offsets at insulators, HSE06 was 0.73 eV off on average (36% of their size), mostly too low. That missed our marks, but beat predicting no change between like cases. HSE06's isotropic hyperfine couplings were a median of 22% from 9 measured ones. That missed our marks, but beat predicting no change between like cases. This stack's HSE06 barrier for holes from In₀.₅Ga₀.₅As into amorphous Al₂O₃, as a mean over its interfaces, is 1.04 eV (39%) over one laboratory's measurement. This stack's HSE06 barrier for electrons from the valence edge of In₀.₅Ga₀.₅As into amorphous Al₂O₃, as a mean over its interfaces, is 1.63 eV (48%) under the median of 2 laboratories' measurements. A 4×4 k-mesh moved r²SCAN's formation energies of seven defects by up to 0.03 eV (about 1%) in a stack on Si that is 12 Å wide, and a Si vacancy's by 0.18 eV (about 5%) in one of 11 Å. The search for forms had one round unless the method says two, and it can miss a lower one, above all in a glass. After one round, a harder search put some charge over 0.1 eV lower in r²SCAN in 18 of 70 random defects, by 0.55 eV on average (19% of those formation energies) and up to 1.3. After two, a third round did so in 8 of 50 others, by 0.47 eV on average (23% of those formation energies) and up to 1.0. A state with fewer than two unpaired electrons had our DFT code's light search for lower electronic states, and its standard one lowered none of 180 such states. In 139 defects, VASP's r²SCAN levels on the same structures differed by 0.02 eV on average (0.8% of the first layer's HSE06 gap).", "notes": ["In HSE06 these atoms have left their sites in the clean stack, by up to 1.6 Å: in charge +3, +2, +1, 0, −1 and −2, Ga2. The energies and levels of such a charge include that rearrangement.", "In charge −1 the atoms ended in different forms in HSE06 and r²SCAN, so part of their difference is one of structure.", "In HSE06's charge −2 and −3 the stack has rebonded well beyond the defect, and an atom over 5 Å away has moved by over 1 Å. Its energy and levels include that rearrangement.", "At a level outside the gap of In₀.₅Ga₀.₅As, one of the two charges would in time give its carrier to those bands. It stays at the defect here, since this thin cell's gap is wider or its own atoms hold it."], "conventions": "Edges, levels and orbitals count from each functional's own valence edge of In₀.₅Ga₀.₅As, where that layer comes nearest to the defect. A formation energy has the Fermi level there, and exchanges atoms with grey As. A solid element has its r²SCAN structure, with rVV10 for As, a dense k-mesh, and no spin unless it's Cr, Mn, Fe, Co or Ni. Atoms keep their numbers in the clean stack. The near atoms' places count from the defect's centre, with z across the layers. Each is at its periodic image nearest that, so a bond may cross the cell's edge. An IAO charge is an atom's charge in our DFT code's intrinsic atomic orbitals. A distortion includes any shift of whole layers against each other, which so small a cell can exaggerate.", "the_site_in_the_clean_stack_in_HSE06": {"atoms": [{"atom": "As3", "bonds_angstrom": ["Ga 2.462", "Ga 2.464", "In 2.628"], "bond_angles_degrees": [92.6, 95.2, 119.7], "iao_charge": -0.2}], "distances_between_its_neighbours_angstrom": [3.68, 3.76, 4.26]}, "band_edges_eV": {"HSE06": {"In₀.₅Ga₀.₅As": {"valence": 0.0, "conduction": 0.52}, "amorphous Al₂O₃": {"valence": -3.28, "conduction": 2.16}}, "r²SCAN": {"In₀.₅Ga₀.₅As": {"valence": 0.0, "conduction": 0.19}, "amorphous Al₂O₃": {"valence": -2.63, "conduction": 1.74}}, "G₀W₀ from HSE06, in the bulk crystal, on HSE06's scale, with no like correction to the defect's levels": {"known_error": "G₀W₀'s edges aren't shown to be better than the hybrids'. It has no vertex terms or vibrations, its gap of Si is 1.41 eV, or 26% over the 1.12 measured at room temperature, and a start from r²SCAN made seven crystals' gaps 6 to 15% narrower.", "In₀.₅Ga₀.₅As": {"valence": -0.53, "conduction": 0.14}}}, "lowest held charges as the Fermi level rises through the gap of In₀.₅Ga₀.₅As": {"HSE06": ["+1"], "r²SCAN": ["+1"]}, "U = E(q+1) + E(q−1) − 2E(q), in eV, by q": {"+2": {"HSE06": -0.85, "r²SCAN": -0.7}}, "charge_states": [{"charge": "+3", "in_HSE06": {"net_spin_moment_mu_B": 0, "atoms": [{"atom": "Ga4", "bonds_angstrom": {"O117": 2.018, "As6": 2.357, "As16": 2.436}, "bond_angles_degrees": [102.9, 125.1, 131.2], "iao_charge": 0.51, "iao_charge_in_the_clean_stack": 0.26}, {"atom": "Ga2", "bonds_angstrom": {"O207": 1.962, "As1": 2.358, "As14": 2.432}, "bond_angles_degrees": [114.5, 115.2, 127.6], "iao_charge": 0.55, "iao_charge_in_the_clean_stack": 0.28}, {"atom": "In13", "bonds_angstrom": {"As20": 2.562, "As25": 2.564, "As22": 2.573}, "bond_angles_degrees": [115.6, 117.3, 120.6], "iao_charge": 0.38, "iao_charge_in_the_clean_stack": 0.2}, {"atom": "Al127", "bonds_angstrom": {"O150": 1.808, "O248": 1.814, "O239": 1.843, "O229": 1.868, "O200": 2.184}, "iao_charge": 1.33, "iao_charge_in_the_clean_stack": 1.31}, {"atom": "O196", "bonds_angstrom": {"Al216": 1.67, "Al149": 1.719}, "bond_angles_degrees": [132.9], "iao_charge": -0.93, "iao_charge_in_the_clean_stack": -0.91}], "distances_across_the_defect_angstrom": {"Ga4–In13": 5.26, "Ga2–In13": 5.38, "Ga4–Ga2": 5.73}, "new_bonds_angstrom": {"Ga2–O207": 1.96, "Ga4–O117": 2.02}, "broken_bonds_angstrom": {"Al127–O196": 2.68}, "largest_move_of_a_host_atom_angstrom": {"within 5 Å": 1.27, "beyond": 0.24}, "localised_orbitals": [{"eV": 1.03, "spin": "both", "filling": 0.0, "share_on_the_near_atoms": 0.45, "largest_shares": {"In13": 0.15, "Ga4": 0.08, "Ga2": 0.05, "As25": 0.03}}, {"eV": 1.51, "spin": "both", "filling": 0.0, "share_on_the_near_atoms": 0.41, "largest_shares": {"Ga4": 0.15, "Ga2": 0.06, "In13": 0.05, "Ga36": 0.03}}], "included_correction_for_periodic_images_eV": 0.53, "near_atoms_angstrom": {"O116": [1.17, 0.87, -2.13], "Al131": [-0.35, 0.67, -2.91], "In13": [-1.73, -0.08, 2.55], "O191": [-1.53, -0.67, -2.64], "Ga4": [1.91, -2.87, -0.04], "Ga2": [2.0, 2.85, 0.02], "O170": [-3.23, 1.0, -1.25], "O178": [-1.19, 2.29, -2.9], "Al152": [-3.25, -0.69, -2.02], "Al162": [2.76, 1.35, -2.58], "As16": [2.88, -2.17, 2.08], "O117": [2.57, -2.69, -1.93], "As14": [2.92, 2.11, 2.15], "As25": [0.23, -0.05, 4.21], "As1": [0.12, 4.24, -0.33], "As20": [-2.94, 2.15, 2.22], "O121": [-3.38, -2.36, -1.3], "As6": [0.07, -4.33, -0.26], "As22": [-2.98, -2.31, 2.25], "Al253": [-2.9, 2.16, -2.51], "O207": [3.23, 2.75, -1.5], "Al149": [3.62, -1.52, -2.86], "Al216": [1.14, -1.2, -4.71], "O196": [2.67, -0.85, -4.13], "O229": [2.83, 2.05, -4.26], "Al127": [3.91, 1.12, -5.47], "O200": [1.99, 1.09, -6.49], "O150": [5.52, 0.81, -4.69], "O248": [4.07, -0.45, -6.37], "O239": [4.32, 2.34, -6.78]}}, "change of HSE06's formation energy in a cell of twice the area, eV": 0.02}, {"charge": "+2", "in_HSE06": {"net_spin_moment_mu_B": 1, "atoms": [{"atom": "Ga4", "bonds_angstrom": {"O117": 2.047, "As6": 2.356, "As16": 2.431}, "bond_angles_degrees": [102.2, 125.9, 130.4], "iao_charge": 0.49, "iao_charge_in_the_clean_stack": 0.26}, {"atom": "Ga2", "bonds_angstrom": {"O207": 1.98, "As1": 2.359, "As14": 2.426}, "bond_angles_degrees": [113.9, 114.9, 128.4], "iao_charge": 0.54, "iao_charge_in_the_clean_stack": 0.28}, {"atom": "In13", "bonds_angstrom": {"As20": 2.661, "As25": 2.666, "As22": 2.674}, "bond_angles_degrees": [101.4, 104.0, 104.7], "iao_charge": 0.11, "iao_charge_in_the_clean_stack": 0.2}, {"atom": "Al127", "bonds_angstrom": {"O248": 1.813, "O150": 1.813, "O239": 1.847, "O229": 1.864, "O200": 2.2}, "iao_charge": 1.33, "iao_charge_in_the_clean_stack": 1.31}, {"atom": "O196", "bonds_angstrom": {"Al216": 1.67, "Al149": 1.722}, "bond_angles_degrees": [132.1], "iao_charge": -0.93, "iao_charge_in_the_clean_stack": -0.91}], "distances_across_the_defect_angstrom": {"Ga4–In13": 4.6, "Ga2–In13": 4.79, "Ga4–Ga2": 5.69}, "new_bonds_angstrom": {"Ga2–O207": 1.98, "Ga4–O117": 2.05}, "broken_bonds_angstrom": {"Al127–O196": 2.67}, "largest_move_of_a_host_atom_angstrom": {"within 5 Å": 1.25, "beyond": 0.35}, "hirshfeld_spins": {"In13": 0.47, "As25": 0.09, "As22": 0.07}, "hyperfine_couplings_MHz": [{"atom": "In13", "isotope": "In-115", "isotropic": 3370.4, "principal_values": [3244.4, 3248.3, 3618.4]}, {"atom": "As22", "isotope": "As-75", "isotropic": 87.6, "principal_values": [62.8, 66.3, 133.8]}, {"atom": "As25", "isotope": "As-75", "isotropic": 65.8, "principal_values": [34.6, 37.6, 125.3]}, {"atom": "As20", "isotope": "As-75", "isotropic": 52.8, "principal_values": [32.6, 36.0, 89.7]}], "localised_orbitals": [{"eV": -0.23, "spin": "up", "filling": 1.0, "share_on_the_near_atoms": 0.6, "largest_shares": {"In13": 0.33, "As25": 0.08, "As22": 0.07, "As20": 0.06}}, {"eV": 0.82, "spin": "down", "filling": 0.0, "share_on_the_near_atoms": 0.67, "largest_shares": {"In13": 0.35, "As25": 0.07, "As22": 0.06}}, {"eV": 1.65, "spin": "up", "filling": 0.0, "share_on_the_near_atoms": 0.38, "largest_shares": {"Ga4": 0.16, "Ga2": 0.06, "Ga5": 0.03, "Ga8": 0.03}}], "included_correction_for_periodic_images_eV": 0.25, "near_atoms_angstrom": {"In13": [-1.3, -0.1, 1.91], "O116": [1.17, 0.86, -2.15], "Al131": [-0.37, 0.66, -2.9], "O191": [-1.56, -0.68, -2.64], "Ga4": [1.86, -2.83, -0.01], "Ga2": [1.98, 2.85, 0.05], "O170": [-3.23, 1.0, -1.23], "Al152": [-3.26, -0.68, -1.95], "O178": [-1.2, 2.28, -2.89], "Al162": [2.76, 1.36, -2.57], "As25": [0.16, -0.04, 4.14], "As20": [-2.86, 2.03, 2.24], "As16": [2.88, -2.15, 2.1], "O117": [2.56, -2.67, -1.93], "As14": [2.92, 2.12, 2.16], "As1": [0.11, 4.24, -0.32], "As22": [-2.93, -2.19, 2.25], "O121": [-3.38, -2.36, -1.28], "As6": [0.06, -4.32, -0.25], "Al253": [-2.91, 2.15, -2.49], "O207": [3.22, 2.76, -1.49], "Al149": [3.61, -1.51, -2.86], "Al216": [1.14, -1.21, -4.7], "O196": [2.68, -0.87, -4.15], "O229": [2.83, 2.05, -4.26], "Al127": [3.92, 1.11, -5.45], "O200": [1.98, 1.08, -6.49], "O150": [5.53, 0.8, -4.69], "O248": [4.07, -0.45, -6.37], "O239": [4.32, 2.34, -6.77]}}, "change of HSE06's formation energy in a cell of twice the area, eV": 0.01, "higher_forms_without_the_electronic_search": {"HSE06": [{"eV_higher": 0.04, "net_spin_moment_mu_B": 1, "new_bonds_angstrom": {"Ga2–O207": 1.98}}], "r²SCAN": [{"eV_higher": 0.07, "net_spin_moment_mu_B": 1, "new_bonds_angstrom": {"Ga2–O207": 1.98, "Ga4–O117": 2.26}}]}}, {"charge": "+1", "in_HSE06": {"net_spin_moment_mu_B": 0, "atoms": [{"atom": "Ga4", "bonds_angstrom": {"As6": 2.416, "As16": 2.487, "In13": 2.775}, "bond_angles_degrees": [110.4, 116.6, 119.7], "iao_charge": 0.16, "iao_charge_in_the_clean_stack": 0.26}, {"atom": "Ga2", "bonds_angstrom": {"O207": 1.982, "As1": 2.362, "As14": 2.435}, "bond_angles_degrees": [114.5, 114.7, 128.7], "iao_charge": 0.53, "iao_charge_in_the_clean_stack": 0.28}, {"atom": "In13", "bonds_angstrom": {"As25": 2.655, "As22": 2.665, "As20": 2.718, "Ga4": 2.775}, "bond_angles_degrees": [94.0, 95.0, 97.5, 100.2, 108.0, 157.2], "iao_charge": 0.15, "iao_charge_in_the_clean_stack": 0.2}], "distances_across_the_defect_angstrom": {"Ga4–In13": 2.77, "Ga2–In13": 4.95, "Ga4–Ga2": 5.24}, "new_bonds_angstrom": {"Ga2–O207": 1.98, "Ga4–In13": 2.77}, "largest_move_of_a_host_atom_angstrom": {"within 5 Å": 1.3, "beyond": 0.25}, "localised_orbitals": [{"eV": 1.5, "spin": "both", "filling": 0.0, "share_on_the_near_atoms": 0.38, "largest_shares": {"In13": 0.09, "Ga4": 0.06, "Ga2": 0.06, "Ga34": 0.04}}], "included_correction_for_periodic_images_eV": 0.07, "near_atoms_angstrom": {"In13": [-1.17, -0.34, 1.98], "Ga4": [0.68, -2.07, 0.86], "O116": [1.17, 0.88, -2.18], "Al131": [-0.36, 0.68, -2.92], "O191": [-1.55, -0.67, -2.67], "Ga2": [1.99, 2.94, 0.06], "O170": [-3.23, 0.99, -1.24], "Al152": [-3.25, -0.68, -1.98], "O178": [-1.2, 2.3, -2.9], "As20": [-2.73, 1.88, 2.18], "Al162": [2.76, 1.41, -2.57], "As16": [2.75, -2.15, 2.24], "As6": [-0.06, -4.16, -0.11], "As14": [2.88, 2.14, 2.17], "As25": [0.14, -0.05, 4.27], "O121": [-3.38, -2.34, -1.27], "As1": [0.12, 4.34, -0.32], "Al253": [-2.91, 2.16, -2.49], "As22": [-3.01, -2.24, 2.33], "O207": [3.23, 2.79, -1.48]}}, "change of HSE06's formation energy in a cell of twice the area, eV": 0.03, "higher_forms_without_the_electronic_search": {"r²SCAN": [{"eV_higher": 0.41, "net_spin_moment_mu_B": 0, "new_bonds_angstrom": {"Ga2–In13": 2.8, "Ga4–O117": 2.04}, "broken_bonds_angstrom": {"Al127–O196": 2.74}}, {"eV_higher": 0.61, "net_spin_moment_mu_B": 0, "new_bonds_angstrom": {"Ga2–O207": 2.0, "Ga4–O117": 2.11}, "broken_bonds_angstrom": {"Al127–O196": 2.6}}, {"eV_higher": 1.37, "net_spin_moment_mu_B": 0, "new_bonds_angstrom": {"As1–As14": 2.6, "Ga2–Ga4": 2.46, "Ga2–In13": 2.77, "Ga2–O116": 2.14, "Ga4–O117": 2.17, "O140–Al152": 2.16}, "broken_bonds_angstrom": {"As1–Ga2": 4.01, "Ga2–As14": 4.12, "Ga8–O170": 3.16}}]}}, {"charge": "0", "calculated": "with carriers in a trap beside the site", "in_HSE06": {"net_spin_moment_mu_B": 1, "atoms": [{"atom": "Ga4", "bonds_angstrom": {"As6": 2.426, "As16": 2.501, "In13": 2.789}, "bond_angles_degrees": [111.3, 116.4, 120.0], "iao_charge": 0.16, "iao_charge_in_the_clean_stack": 0.26}, {"atom": "Ga2", "bonds_angstrom": {"O207": 1.985, "As1": 2.363, "As14": 2.43}, "bond_angles_degrees": [114.5, 115.2, 128.9], "iao_charge": 0.52, "iao_charge_in_the_clean_stack": 0.28}, {"atom": "In13", "bonds_angstrom": {"As22": 2.656, "As25": 2.675, "As20": 2.721, "Ga4": 2.789}, "bond_angles_degrees": [93.3, 93.5, 96.3, 101.3, 108.1, 158.8], "iao_charge": 0.18, "iao_charge_in_the_clean_stack": 0.2}, {"atom": "Ga8", "bonds_angstrom": {"As20": 2.472, "As7": 2.574, "As9": 2.603}, "bond_angles_degrees": [99.6, 113.4, 119.8], "iao_charge": 0.11, "iao_charge_in_the_clean_stack": 0.37}, {"atom": "O170", "bonds_angstrom": {"Al253": 1.701, "Al152": 1.737}, "bond_angles_degrees": [117.9], "iao_charge": -0.93, "iao_charge_in_the_clean_stack": -0.86}], "distances_across_the_defect_angstrom": {"Ga4–In13": 2.79, "Ga2–In13": 4.94, "Ga4–Ga2": 5.21}, "new_bonds_angstrom": {"Ga2–O207": 1.99, "Ga4–In13": 2.79, "O140–Al152": 2.13}, "broken_bonds_angstrom": {"Ga8–O170": 2.75}, "largest_move_of_a_host_atom_angstrom": {"within 5 Å": 1.36, "beyond": 0.35}, "hirshfeld_spins": {"Ga8": 0.32, "As7": 0.1, "As20": 0.1, "Al253": 0.08}, "hyperfine_couplings_MHz": [{"atom": "Ga8", "isotope": "Ga-69", "isotropic": 2174.6, "principal_values": [2099.9, 2109.5, 2314.5]}, {"atom": "As7", "isotope": "As-75", "isotropic": 207.5, "principal_values": [176.1, 179.2, 267.1]}, {"atom": "As20", "isotope": "As-75", "isotropic": 127.5, "principal_values": [93.3, 99.6, 189.5]}, {"atom": "As9", "isotope": "As-75", "isotropic": 70.9, "principal_values": [56.4, 60.1, 96.3]}], "included_correction_for_periodic_images_eV": -0.01, "near_atoms_angstrom": {"Ga4": [0.64, -1.96, 0.86], "In13": [-1.24, -0.22, 1.96], "O116": [1.18, 0.84, -2.17], "Al131": [-0.37, 0.6, -2.89], "O191": [-1.34, -0.91, -2.72], "O170": [-2.91, 0.66, -1.43], "Ga2": [1.99, 3.01, 0.09], "O178": [-1.21, 2.24, -2.91], "Al152": [-3.14, -0.86, -2.24], "Al162": [2.76, 1.39, -2.54], "As16": [2.73, -2.02, 2.23], "As6": [-0.07, -4.07, -0.11], "As20": [-2.77, 2.01, 2.25], "As14": [2.9, 2.18, 2.19], "As25": [0.11, 0.05, 4.25], "Al253": [-2.92, 2.07, -2.38], "O121": [-3.38, -2.41, -1.32], "As22": [-3.05, -2.14, 2.28], "As1": [0.12, 4.4, -0.28], "O207": [3.21, 2.8, -1.47], "Ga8": [-4.28, 2.29, 0.31], "As9": [-5.56, 0.03, 0.42], "As7": [-5.83, 4.34, 0.18]}}, "change of HSE06's formation energy in a cell of twice the area, eV": 0.12, "higher_forms_without_the_electronic_search": {"HSE06": [{"eV_higher": 0.05, "net_spin_moment_mu_B": 1, "new_bonds_angstrom": {"Ga2–In13": 2.96, "Ga4–In13": 2.93}}], "r²SCAN": [{"eV_higher": 0.03, "net_spin_moment_mu_B": 1, "new_bonds_angstrom": {"Ga2–O207": 2.01, "Ga4–In13": 2.92}}]}}, {"charge": "−1", "calculated": "with carriers in a trap beside the site, though not in r²SCAN", "in_HSE06": {"net_spin_moment_mu_B": 0, "atoms": [{"atom": "Ga4", "bonds_angstrom": {"As6": 2.426, "As16": 2.518, "In13": 2.798}, "bond_angles_degrees": [111.2, 115.3, 121.0], "iao_charge": 0.17, "iao_charge_in_the_clean_stack": 0.26}, {"atom": "Ga2", "bonds_angstrom": {"O207": 1.977, "As1": 2.357, "As14": 2.431}, "bond_angles_degrees": [113.4, 115.3, 130.1], "iao_charge": 0.52, "iao_charge_in_the_clean_stack": 0.28}, {"atom": "In13", "bonds_angstrom": {"As22": 2.662, "As25": 2.677, "As20": 2.718, "Ga4": 2.798}, "bond_angles_degrees": [92.1, 93.3, 98.3, 101.8, 108.4, 158.0], "iao_charge": 0.17, "iao_charge_in_the_clean_stack": 0.2}, {"atom": "Ga8", "bonds_angstrom": {"As20": 2.502, "Al253": 2.573, "As7": 2.607, "As9": 2.712}, "bond_angles_degrees": [94.3, 105.4, 105.7, 112.4, 113.2, 122.3], "iao_charge": -0.04, "iao_charge_in_the_clean_stack": 0.37}, {"atom": "O170", "bonds_angstrom": {"Al152": 1.744, "Al253": 1.758, "Al131": 1.922}, "bond_angles_degrees": [100.8, 101.5, 127.6], "iao_charge": -0.91, "iao_charge_in_the_clean_stack": -0.86}, {"atom": "O150", "bonds_angstrom": {"Al143": 1.789, "Al127": 1.839, "Al123": 2.088}, "bond_angles_degrees": [90.3, 119.8, 141.8], "iao_charge": -0.91, "iao_charge_in_the_clean_stack": -0.89}, {"atom": "Al167", "bonds_angstrom": {"O151": 1.737, "O130": 1.758, "O159": 1.788, "O214": 1.821}, "bond_angles_degrees": [90.7, 92.5, 104.2, 112.0, 114.4, 143.2], "iao_charge": 1.37, "iao_charge_in_the_clean_stack": 1.34}], "distances_across_the_defect_angstrom": {"Ga4–In13": 2.8, "Ga2–In13": 4.91, "Ga4–Ga2": 5.2}, "new_bonds_angstrom": {"Ga2–O207": 1.98, "Ga4–In13": 2.8, "Ga8–Al253": 2.57, "Al123–O150": 2.09, "Al131–O170": 1.92, "O140–Al152": 1.94}, "broken_bonds_angstrom": {"Ga8–O170": 3.13, "O150–Al167": 2.69}, "largest_move_of_a_host_atom_angstrom": {"within 5 Å": 1.31, "beyond": 0.4}, "included_correction_for_periodic_images_eV": 0.04, "near_atoms_angstrom": {"Ga4": [0.63, -1.95, 0.84], "In13": [-1.24, -0.2, 1.96], "O116": [1.04, 0.76, -2.15], "Al131": [-0.62, 0.51, -2.7], "O170": [-2.34, 0.5, -1.84], "O191": [-1.15, -1.29, -2.72], "Ga2": [1.98, 3.01, 0.11], "Al162": [2.63, 1.33, -2.49], "O178": [-1.22, 2.35, -2.89], "Al152": [-2.99, -1.03, -2.38], "As16": [2.75, -2.01, 2.2], "As6": [-0.05, -4.08, -0.11], "As20": [-2.79, 2.01, 2.2], "As14": [2.93, 2.16, 2.18], "Al253": [-2.92, 2.11, -2.25], "As25": [0.13, 0.04, 4.25], "As22": [-3.03, -2.15, 2.26], "O121": [-3.38, -2.47, -1.35], "O207": [3.15, 2.75, -1.46], "As1": [0.13, 4.43, -0.23], "Ga8": [-4.05, 2.3, 0.06], "As9": [-5.49, 0.02, 0.36], "O151": [-3.99, 1.65, -3.72], "Al143": [5.71, 0.53, -2.96], "Al127": [3.63, 0.79, -5.3], "Al167": [-4.22, 1.67, -5.44], "O159": [-2.67, 1.86, -6.32], "O150": [5.34, 0.47, -4.71], "As7": [-5.8, 4.24, 0.15], "O130": [-5.16, 3.16, -5.32], "O214": [-4.99, 0.78, -6.83], "Al123": [5.74, -0.64, -6.44]}}, "change of HSE06's formation energy in a cell of twice the area, eV": 0.02, "higher_forms_without_the_electronic_search": {"r²SCAN": [{"eV_higher": 0.05, "net_spin_moment_mu_B": 0, "new_bonds_angstrom": {"Ga2–O207": 1.98, "Ga4–In13": 2.8, "Ga8–Al253": 2.57, "Al123–O150": 2.1, "Al131–O170": 1.93, "O140–Al152": 1.94}, "broken_bonds_angstrom": {"Ga8–O170": 3.12, "O150–Al167": 2.68}}, {"eV_higher": 0.16, "net_spin_moment_mu_B": 0, "new_bonds_angstrom": {"Ga2–Ga4": 2.54, "Ga4–In13": 2.78, "Ga4–As20": 2.64, "Ga4–As25": 2.52, "As6–In13": 2.63, "In13–As16": 2.73}, "broken_bonds_angstrom": {"Ga4–As6": 5.06, "Ga4–As16": 4.23, "In13–As20": 5.25, "In13–As22": 3.73, "In13–As25": 4.0}}, {"eV_higher": 0.59, "net_spin_moment_mu_B": 0, "new_bonds_angstrom": {"As1–Al218": 2.81, "Ga2–Ga4": 2.52, "Ga2–In13": 2.78, "Ga2–O116": 2.28, "H110–Al204": 1.92, "Al123–O150": 2.15}, "broken_bonds_angstrom": {"As1–Ga2": 3.97, "Al127–O239": 3.1, "O150–Al167": 2.87}}, {"eV_higher": 0.72, "net_spin_moment_mu_B": 0, "new_bonds_angstrom": {"Ga2–O207": 2.04}}, {"eV_higher": 0.75, "net_spin_moment_mu_B": 0, "new_bonds_angstrom": {"As1–Al218": 2.81, "Ga2–Ga4": 2.52, "Ga2–In13": 2.78, "Ga2–O116": 2.3, "Al123–O150": 2.23}, "broken_bonds_angstrom": {"As1–Ga2": 3.96, "O150–Al167": 2.64}}, {"eV_higher": 0.85, "net_spin_moment_mu_B": 2, "new_bonds_angstrom": {"Ga2–O207": 2.22, "Ga4–In13": 2.79}, "broken_bonds_angstrom": {"Ga8–O170": 2.72}}]}}, {"charge": "−2", "in_HSE06": {"net_spin_moment_mu_B": 1, "atoms": [{"atom": "Ga4", "bonds_angstrom": {"As6": 2.496, "As16": 2.546, "Ga2": 2.598}, "bond_angles_degrees": [98.2, 112.1, 141.2], "iao_charge": 0.12, "iao_charge_in_the_clean_stack": 0.26}, {"atom": "Ga2", "bonds_angstrom": {"Ga4": 2.598, "As14": 2.766, "In13": 2.776}, "bond_angles_degrees": [84.6, 103.9, 116.0], "iao_charge": 0.0, "iao_charge_in_the_clean_stack": 0.28}, {"atom": "In13", "bonds_angstrom": {"As20": 2.673, "As25": 2.711, "As22": 2.716, "Ga2": 2.776}, "bond_angles_degrees": [95.5, 99.3, 100.5, 101.5, 115.1, 137.6], "iao_charge": 0.1, "iao_charge_in_the_clean_stack": 0.2}, {"atom": "As1", "bonds_angstrom": {"Ga5": 2.505, "In18": 2.608}, "bond_angles_degrees": [96.2], "iao_charge": -0.36, "iao_charge_in_the_clean_stack": -0.26}, {"atom": "Al127", "bonds_angstrom": {"O248": 1.81, "O150": 1.812, "O196": 1.831, "O229": 1.833, "O200": 2.04}, "iao_charge": 1.33, "iao_charge_in_the_clean_stack": 1.31}, {"atom": "O239", "bonds_angstrom": {"Al201": 1.741, "Al225": 1.782}, "bond_angles_degrees": [135.1], "iao_charge": -0.93, "iao_charge_in_the_clean_stack": -0.89}, {"atom": "O150", "bonds_angstrom": {"Al143": 1.774, "Al127": 1.812, "Al123": 2.095}, "bond_angles_degrees": [93.1, 114.8, 140.6], "iao_charge": -0.91, "iao_charge_in_the_clean_stack": -0.89}, {"atom": "Al167", "bonds_angstrom": {"O151": 1.716, "O130": 1.755, "O159": 1.767, "O214": 1.791}, "bond_angles_degrees": [91.5, 96.4, 105.0, 108.7, 117.7, 139.1], "iao_charge": 1.37, "iao_charge_in_the_clean_stack": 1.34}], "distances_across_the_defect_angstrom": {"Ga4–Ga2": 2.6, "Ga2–In13": 2.78, "Ga4–In13": 3.62}, "new_bonds_angstrom": {"Ga2–Ga4": 2.6, "Ga2–In13": 2.78, "H110–Al204": 1.91, "Al123–O150": 2.1}, "broken_bonds_angstrom": {"As1–Ga2": 3.66, "Al127–O239": 3.09, "O150–Al167": 2.84}, "largest_move_of_a_host_atom_angstrom": {"within 5 Å": 1.67, "beyond": 1.05}, "hirshfeld_spins": {"Ga2": 0.24, "Ga4": 0.1, "In13": 0.08, "As6": 0.08}, "hyperfine_couplings_MHz": [{"atom": "Ga2", "isotope": "Ga-69", "isotropic": 2577.1, "principal_values": [2546.2, 2556.2, 2629.0]}, {"atom": "In13", "isotope": "In-115", "isotropic": 704.3, "principal_values": [679.3, 689.6, 744.1]}, {"atom": "Ga4", "isotope": "Ga-69", "isotropic": 667.7, "principal_values": [646.0, 650.7, 706.3]}, {"atom": "As14", "isotope": "As-75", "isotropic": 564.1, "principal_values": [551.4, 559.9, 581.1]}], "localised_orbitals": [{"eV": 0.22, "spin": "down", "filling": 1.0, "share_on_the_near_atoms": 0.62, "largest_shares": {"As1": 0.23, "Ga2": 0.09, "Ga4": 0.06, "In13": 0.05}}, {"eV": 0.46, "spin": "up", "filling": 1.0, "share_on_the_near_atoms": 0.68, "largest_shares": {"As1": 0.17, "Ga2": 0.11, "In13": 0.11, "Ga4": 0.08}}, {"eV": 0.58, "spin": "down", "filling": 1.0, "share_on_the_near_atoms": 0.7, "largest_shares": {"As1": 0.19, "Ga2": 0.11, "In13": 0.1, "Ga4": 0.09}}, {"eV": 1.23, "spin": "up", "filling": 1.0, "share_on_the_near_atoms": 0.67, "largest_shares": {"Ga2": 0.2, "Ga4": 0.1, "As1": 0.08, "As14": 0.07}}], "included_correction_for_periodic_images_eV": 0.1, "near_atoms_angstrom": {"Ga2": [0.93, 0.5, 0.35], "In13": [-1.3, -0.07, 1.9], "Ga4": [1.25, -2.07, 0.3], "O116": [1.16, 0.81, -2.21], "Al131": [-0.38, 0.69, -2.94], "O191": [-1.57, -0.65, -2.65], "O170": [-3.26, 1.05, -1.23], "As14": [2.6, 1.9, 2.06], "Al152": [-3.27, -0.62, -1.93], "O178": [-1.2, 2.27, -2.95], "Al162": [2.72, 1.55, -2.43], "As1": [0.05, 3.97, -0.43], "As6": [0.0, -4.18, -0.18], "As20": [-2.96, 1.99, 2.3], "As25": [0.04, -0.14, 4.26], "As16": [2.76, -2.29, 2.34], "O121": [-3.43, -2.28, -1.25], "As22": [-2.99, -2.16, 2.29], "Al253": [-2.89, 2.21, -2.47], "In18": [-1.41, 4.08, 1.72], "O196": [2.71, -0.76, -4.28], "O229": [2.73, 2.02, -4.24], "O151": [-3.86, 1.76, -3.87], "Ga5": [1.29, 6.11, -0.03], "Al127": [3.54, 0.63, -5.13], "Al143": [5.69, 0.65, -3.01], "O200": [2.08, 1.09, -6.49], "O150": [5.31, 0.59, -4.74], "O159": [-2.57, 2.0, -6.39], "Al167": [-4.13, 1.85, -5.57], "O248": [4.02, -0.49, -6.47], "O130": [-5.1, 3.3, -5.38], "O214": [-4.94, 0.91, -6.85], "Al225": [2.82, 2.36, -7.7], "Al123": [5.78, -0.5, -6.47], "O239": [4.56, 2.51, -7.37], "Al201": [5.59, 3.74, -6.7]}}, "change of HSE06's formation energy in a cell of twice the area, eV": -0.1}, {"charge": "−3", "in_HSE06": {"net_spin_moment_mu_B": 0, "atoms": [{"atom": "Ga4", "bonds_angstrom": {"As6": 2.719, "As16": 2.729, "In13": 2.973}, "bond_angles_degrees": [96.8, 99.0, 108.1], "iao_charge": -0.05, "iao_charge_in_the_clean_stack": 0.26}, {"atom": "Ga2", "bonds_angstrom": {"As14": 2.683, "As1": 2.702, "In13": 2.937}, "bond_angles_degrees": [102.0, 104.9, 116.1], "iao_charge": -0.01, "iao_charge_in_the_clean_stack": 0.28}, {"atom": "In13", "bonds_angstrom": {"As25": 2.768, "As22": 2.771, "As20": 2.789, "Ga2": 2.937, "Ga4": 2.973}, "iao_charge": 0.04, "iao_charge_in_the_clean_stack": 0.2}, {"atom": "Al127", "bonds_angstrom": {"O248": 1.804, "O150": 1.817, "O229": 1.82, "O196": 1.827, "O200": 2.072}, "iao_charge": 1.33, "iao_charge_in_the_clean_stack": 1.31}, {"atom": "O239", "bonds_angstrom": {"Al201": 1.743, "Al225": 1.786}, "bond_angles_degrees": [135.0], "iao_charge": -0.93, "iao_charge_in_the_clean_stack": -0.89}, {"atom": "O150", "bonds_angstrom": {"Al143": 1.782, "Al127": 1.817, "Al123": 2.073}, "bond_angles_degrees": [93.0, 114.5, 141.1], "iao_charge": -0.91, "iao_charge_in_the_clean_stack": -0.89}, {"atom": "Al167", "bonds_angstrom": {"O151": 1.715, "O130": 1.755, "O159": 1.772, "O214": 1.794}, "bond_angles_degrees": [91.4, 95.5, 105.1, 109.0, 117.4, 140.0], "iao_charge": 1.37, "iao_charge_in_the_clean_stack": 1.34}, {"atom": "Al234", "bonds_angstrom": {"O115": 1.764, "O113": 1.775, "O176": 1.848, "As97": 2.642}, "bond_angles_degrees": [84.4, 90.9, 104.3, 109.3, 124.9, 128.9], "iao_charge": 1.13, "iao_charge_in_the_clean_stack": 1.15}], "distances_across_the_defect_angstrom": {"Ga2–In13": 2.94, "Ga4–In13": 2.97, "Ga4–Ga2": 3.21}, "new_bonds_angstrom": {"Ga2–In13": 2.94, "Ga4–In13": 2.97, "H110–Al204": 1.91, "Al123–O150": 2.07}, "broken_bonds_angstrom": {"Al127–O239": 3.07, "O150–Al167": 2.8, "Al234–O245": 2.59}, "largest_move_of_a_host_atom_angstrom": {"within 5 Å": 0.74, "beyond": 1.04}, "localised_orbitals": [{"eV": 1.12, "spin": "both", "filling": 1.0, "share_on_the_near_atoms": 0.71, "largest_shares": {"Ga4": 0.18, "As6": 0.14, "Ga2": 0.09, "In13": 0.09}}, {"eV": 1.41, "spin": "both", "filling": 1.0, "share_on_the_near_atoms": 0.68, "largest_shares": {"Ga2": 0.16, "Ga4": 0.12, "In13": 0.11, "As1": 0.09}}], "included_correction_for_periodic_images_eV": 0.28, "near_atoms_angstrom": {"Ga2": [0.79, 1.51, 0.35], "Ga4": [0.84, -1.7, 0.15], "In13": [-1.17, -0.18, 1.74], "O116": [1.21, 0.83, -2.38], "Al131": [-0.37, 0.66, -2.97], "O191": [-1.55, -0.68, -2.67], "O170": [-3.23, 1.0, -1.23], "Al152": [-3.24, -0.65, -1.9], "O178": [-1.19, 2.25, -2.96], "As1": [-0.05, 3.98, -0.34], "As14": [2.66, 2.05, 2.2], "Al162": [2.77, 1.53, -2.48], "As16": [2.58, -2.18, 2.19], "As20": [-2.94, 1.88, 2.34], "As6": [-0.11, -4.22, -0.21], "As25": [0.01, -0.09, 4.24], "O121": [-3.41, -2.3, -1.22], "Al253": [-2.88, 2.17, -2.44], "As22": [-3.04, -2.13, 2.34], "O196": [2.76, -0.77, -4.31], "O229": [2.83, 2.03, -4.29], "O151": [-3.84, 1.75, -3.87], "Al127": [3.6, 0.62, -5.15], "Al143": [5.74, 0.63, -3.02], "O200": [2.09, 1.07, -6.5], "Al167": [-4.11, 1.82, -5.56], "O159": [-2.56, 1.98, -6.39], "O150": [5.37, 0.56, -4.76], "O248": [4.06, -0.49, -6.49], "O130": [-5.08, 3.28, -5.39], "O214": [-4.91, 0.88, -6.87], "Al225": [2.83, 2.34, -7.71], "Al123": [5.82, -0.53, -6.47], "O239": [4.58, 2.48, -7.38], "Al201": [5.61, 3.72, -6.7], "O176": [-2.88, 3.97, -10.03], "Al234": [-2.7, 4.66, -11.73], "O113": [-3.31, 3.08, -12.26], "O115": [-4.0, 5.85, -11.86], "As97": [-0.66, 4.48, -13.4]}}, "change of HSE06's formation energy in a cell of twice the area, eV": -0.12}], "charges_tried_and_not_held": {"r²SCAN": {"−3": "the charge or a change of bonds went elsewhere in the stack"}}, "agreement_of_the_functionals": {"formation_energies_of_one_sign": "7 of 7"}, "run_times": ["r²SCAN relaxation in our DFT code (262 atoms): 150 s on 16 vCPUs (AMD EPYC).", "search of the defect's forms with the learned potential PET-MAD, 2 runs (261 atoms): 229 to 233 s each on 16 vCPUs (AMD EPYC, Intel Xeon).", "r²SCAN single point with a search for lower states in our DFT code (262 atoms): 126 s on 32 vCPUs (AMD EPYC).", "r²SCAN rough single points on the proposed forms in our DFT code, 6 runs (261 atoms): 242 to 304 s each on 16 vCPUs (AMD EPYC 9755).", "r²SCAN relaxation in our DFT code, 52 runs (261 to 262 atoms): 14 to 68 s each on one H100.", "relaxations with a learned potential, and not DFT, 12 runs (261 atoms): 7 to 21 s each on one shared H100.", "r²SCAN single point with a search for lower states in our DFT code, 6 runs (261 atoms): 17 to 25 s each on one H100.", "HSE06 relaxation in our DFT code, 2 runs (262 to 524 atoms): 30 to 64 s each on one H200.", "HSE06 single point with a search for lower states in our DFT code (262 atoms): 59 s on one H200.", "HSE06 relaxation in our DFT code, 17 runs (261 to 523 atoms): 25 to 228 s each on one H100.", "HSE06 single point with a search for lower states in our DFT code, 12 runs (261 atoms): 54 to 265 s each on one H100.", "HISS single point with a search for lower states in our DFT code, 8 runs (261 to 262 atoms): 70 to 85 s each on one H100.", "TASK single point with a search for lower states in our DFT code, 7 runs (261 atoms): 17 to 23 s each on one H100.", "TASK single point with a search for lower states in our DFT code (262 atoms): 118 s on 32 vCPUs (AMD EPYC)."]}